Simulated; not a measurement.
{"formula": "ScPd2Au8", "space_group": "C2/m", "property": "electric field gradients and quadrupole couplings", "method": {"name": "r²SCAN", "program": "our DFT code", "known_error": "These runs use's own PAW data, which differ from the ground state's."}, "notes": ["The gradients are for atoms at rest. Vzz is the tensor's principal value of largest size. A coupling is the size of eQVzz/h, for the isotope's tabulated quadrupole moment Q (Stone, IAEA, INDC(NDS)-0833, 2021). A site's number counts its element's sites in the structure's order.", "Spin–orbit coupling is left out, which can move the gradients at and beside Au. In our tests it moved some heavy elements' by next to nothing, and Bi's in Bi₂Se₃ by over half."], "caution": "Some of these results are doubtful; see the notes after them.", "values": {"sites": {"Sc": {"Vzz_1e21_V_per_m2": 0.46, "asymmetry": 0.79, "isotope": "45Sc", "quadrupole_coupling_size_MHz": 2.43, "highest_NQR_line_MHz": 0.486}, "Pd": {"Vzz_1e21_V_per_m2": 0.68, "asymmetry": 0.27, "isotope": "105Pd", "quadrupole_coupling_size_MHz": 10.9, "highest_NQR_line_MHz": 3.23}, "Au1": {"Vzz_1e21_V_per_m2": 7.67, "asymmetry": 0.29, "Vzz_axis": "along its bonds to Au and Sc", "isotope": "197Au", "quadrupole_coupling_size_MHz": 101, "highest_NQR_line_MHz": 51.4}, "Au2": {"Vzz_1e21_V_per_m2": 8.34, "asymmetry": 0.08, "Vzz_axis": "along its bonds to Au and Sc", "isotope": "197Au", "quadrupole_coupling_size_MHz": 110, "highest_NQR_line_MHz": 55.2}, "Au3": {"Vzz_1e21_V_per_m2": -5.52, "asymmetry": 0.34, "Vzz_axis": "at 46° to its shortest bond (to Au)", "isotope": "197Au", "quadrupole_coupling_size_MHz": 73.0, "highest_NQR_line_MHz": 37.2}, "Au4": {"Vzz_1e21_V_per_m2": -8.54, "asymmetry": 0.27, "Vzz_axis": "at 39° to its shortest bond (to Pd)", "isotope": "197Au", "quadrupole_coupling_size_MHz": 113, "highest_NQR_line_MHz": 57.2}}}, "structure": {"cell": {"a": 14.797, "b": 4.068, "c": 6.474, "beta": 104.8}, "sites": [["Sc", "2a", 0, 0, 0], ["Pd", "4i", 0.2752, 0, 0.3674], ["Au", "4i", 0.094, 0, 0.45], ["Au", "4i", 0.1819, 0, 0.9119], ["Au", "4i", 0.362, 0, 0.8143], ["Au", "4i", 0.4532, 0, 0.2714]], "relaxed_in": "r²SCAN", "starting_structure": "a calculated one from the Alexandria database"}, "ground_state": {"method": "r²SCAN", "program": "our DFT code", "energy_above_hull_meV_per_atom": 23, "magnetic_order": "none"}, "notes_on_the_results": {"notes": ["By Löwdin's projections in our DFT code, Au1's d orbitals hold 9.74 electrons, and dxy + dx²−y² − (dxz + dyz)/2 − dz² is +0.03, with z along the axis of Vzz; Au2's d orbitals hold 9.73 electrons, and dxy + dx²−y² − (dxz + dyz)/2 − dz² is +0.04, with z along the axis of Vzz; Au4's d orbitals hold 9.70 electrons, and dxy + dx²−y² − (dxz + dyz)/2 − dz² is −0.02, with z along the axis of Vzz. These counts move charge from anions to cations, so they compare only between sites with like neighbours, and to about 0.03 electron. A positive imbalance makes Vzz more positive, but uneven p orbitals, which aren't counted, often outweigh it.", "The gradient at Pd is what is left of large parts that cancel. In our repeats of gradients over 0.3 × 10²¹ V/m² that passed our other checks, our DFT code's and VASP's sizes differed by over a quarter at 3 of 36 sites of Pd.", "The gradient at Au1, Au2, Au3 and Au4 is less sure than the known error says. Those of linear gold(I) were 11 to 38% too small, and those of square-planar gold(III) up to 1.9 mm/s off, most of all where the measured one is near zero.", "At Sc and Pd, a coarser mesh of k-points may change the gradient by up to a quarter, or by 0.04 × 10²¹ V/m² where it is small."]}, "run_times": {"this_property": ["Our DFT code, r²SCAN single point with electric field gradients (11 atoms, 1,080 k-points): 88 s on 16 vCPUs (Intel Xeon).", "Our DFT code, r²SCAN single point with electric field gradients on a coarser k-mesh as a check (11 atoms, 540 k-points): 93 s on 4 vCPUs (Intel Xeon).", "Our DFT code, r²SCAN single point (11 atoms, 540 k-points): 20 s on 16 vCPUs (AMD EPYC).", "Together these used 35 vCPU-minutes."]}}